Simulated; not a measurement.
{"formula": "Ni2Al", "space_group": "Pnma", "property": "orbital make-up of the electronic states", "method": {"name": "r²SCAN, with Löwdin's projections of the states", "program": "our DFT code", "known_error": "In our tests on 61 crystals, our DFT code and VASP agreed within 0.05 eV on a centre and 1 point on a share nine times in ten, but another choice of orbitals often changes a share by 10 to 60% of itself, and typically moves a centre by 0.1 eV, or by 0.3 for an early metal's d and 0.7 for a metal's p."}, "notes": ["Our DFT code projects the states on free atoms' orbitals, made orthogonal by Löwdin's method, and our own script averages over energy, so counts and shares are approximate.", "A shell's centre is the mean energy of the middle 80% of its filled states, over all its element's atoms, and its marks are the means around their 10% and 90% points. Its count includes its share of the bonds, so a formally empty shell has one too.", "Energies are from the Fermi level, and states are counted down to −12 eV, or −17 for Al 3p. A shell may have gaps between its marks, so its centre is a mean and needn't be a level. Weight in a distant band can pull a mark far out, and the centre too.", "Densities of states are of both spins, and are converged to about 5%, except beside narrow peaks and in dips. Those at the Fermi level are averaged over about 0.1 eV, so beside a steep edge they take in its tail.", "The rest of the states lies in shells that aren't named, such as most elements' outer s, or in no orbital, as between the atoms. Most metals' empty p shells aren't projected on, so their neighbours' counts and shares take in part of that weight."], "structure": {"cell": {"a": 4.934, "b": 3.729, "c": 7.319}, "sites": [["Ni", "4c", 0.0729, 0.25, 0.2361], ["Ni", "4c", 0.1532, 0.25, 0.573], ["Al", "4c", 0.1666, 0.25, 0.9024]], "relaxed_in": "r²SCAN", "starting_structure": "a calculated one from the Alexandria database"}, "values": {"filled_shells": {"Ni 3d": {"electrons_per_atom": 8.9, "centre_eV": -2.01, "lower_mark_eV": -3.8, "upper_mark_eV": -0.7}, "Al 3p": {"electrons_per_atom": 2.4, "centre_eV": -4.26, "lower_mark_eV": -7.8, "upper_mark_eV": -1.5}}, "states_at_the_fermi_level_per_eV_per_atom": 0.62, "mean_states_per_eV_per_atom_in_ranges_from_the_fermi_level": {"−1.5 to 0 eV": 1.63, "−0.3 to 0 eV": 0.65, "0 to 0.3 eV": 0.5, "0 to 1.5 eV": 0.37}, "shares_at_the_fermi_level_percent": {"Ni 3d": 75, "Al 3p": 15, "the rest": 10}, "states_at_the_fermi_level_per_eV_per_atom_of_its_element": {"Ni 3d": 0.7, "Al 3p": 0.27}}, "ground_state": {"method": "r²SCAN", "program": "our DFT code", "energy_above_hull_meV_per_atom": 16, "magnetic_order": "none"}, "notes_on_the_results": {"notes": ["Within 1.5 eV of the Fermi level the density of states, per eV and atom and averaged over about 0.1 eV, is highest (2.76) at −1.25 eV. Within 1.5 eV of the Fermi level it is lowest (0.27) at +0.45 eV.", "The remaining notes are on the crystal's structure and ground state.", "The crystal lies 16 meV per atom above another structure of this formula, one built by analogy with a form of Pt₂Al, in space group Pmma."]}, "run_times": {"this_property": ["Our DFT code, r²SCAN single point with density of states (12 atoms, 350 k-points, 2,106-point k-mesh for the density of states): 44 s on 16 vCPUs (Intel Xeon)."]}}